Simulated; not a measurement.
{"formula": "LaFe12O19", "space_group": "Cmcm", "property": "relaxed structure and formation energy", "method": {"name": "r²SCAN+U (U = 2.5 eV on Fe)", "program": "dft", "known_error": "On oxides and halides with a U in our tests, it missed measured formation enthalpies by 0.03 eV per atom and volumes by 1% on average. Its competing phases and elements may have used any of our builds. Put on one zero, their energies agreed within 0.13 meV per atom in nine of ten, but about one magnetic run in fifty ended in another state."}, "notes": ["A learned potential took the relaxation's first steps, and DFT finished it. No distortion of lower symmetry was looked for, except any that an order of spins or orbitals brings, so the crystal may be unstable against one.", "The hull is built from a list of measured and predicted phases of these elements, in the same method. Most of those were relaxed by a learned potential and then loosely by DFT, which in a few left the potential's cell as it was.", "The energies of the metals with a U, and of O₂, F₂ and Cl₂, each have a shift that is fitted to measured formation enthalpies.", "The states at the Fermi level are averaged over about 0.1 eV.", "A label such as Fe1 counts that element's sites, in the structure's order.", "The formation energy is relative to double hcp La, Fe's fitted energy and O₂'s fitted energy.", "r²SCAN+U can choose the wrong magnetic order, or give one to a crystal that really has none."], "caution": "Some of these results are doubtful; see the notes after them.", "values": {"formation_energy_eV_per_atom": -1.837, "energy_above_hull_meV_per_atom": 33, "band_gap_eV": 0.0, "states_at_fermi_level_per_eV_per_atom": 0.25, "unenhanced_sommerfeld_coefficient_mJ_per_K2_per_mol_of_atoms": 0.59, "density_g_per_cm3": 5.33, "volume_Å3_per_atom": 10.85, "magnetic_order": "ferrimagnetic", "kind_of_order_is_decided_in_this_method": true, "net_moment_μB_per_formula_unit": 21.0, "dimensions_of_bonding": 3, "is_polar": false, "nearest_neighbours_Å": {"Fe–O": 1.87, "La–O": 2.59}, "neighbours": {"La": "12 O at 2.59 to 3.30 Å [LaO₁₂ anticuboctahedron]", "Fe1, Fe3, Fe4 and Fe6": "6 O at 1.96 to 2.10 Å [FeO₆ octahedron, angles 75 to 107°]", "Fe2": "5 O (3 at 1.87 and 2 at 2.18 Å) [FeO₅ trigonal bipyramid]", "Fe5": "4 O (2 at 1.93, 1 at 1.94 and 1 at 1.95 Å) [FeO₄ tetrahedron]", "O1": "3 Fe (1 at 1.87 and 2 at 2.04 Å) and 2 La at 3.01 Å", "O2": "4 Fe (1 at 2.00, 2 at 2.02 and 1 at 2.18 Å)", "O3, O4 and O7": "4 Fe at 1.93 to 2.09 Å", "O5 and O8": "3 Fe at 1.96 to 1.97 Å and 1 La at 2.63 to 2.76 Å", "O6": "3 Fe (1 at 1.87 and 2 at 2.10 Å) and 2 La at 2.59 and 3.30 Å"}, "shortest_distances_of_other_pairs_Å": {"Fe–Fe": 2.76, "La–Fe": 3.32}, "lowest_mixture_of_other_formulas": [{"formula": "Fe2O3", "space_group": "R-3c", "share_of_atoms": 0.625, "formation_energy_eV_per_atom": -1.703, "structure_is_from": "the Materials Project"}, {"formula": "Fe3O4", "space_group": "Imma", "share_of_atoms": 0.219, "formation_energy_eV_per_atom": -1.65, "structure_is_from": "the Materials Project"}, {"formula": "LaFeO3", "space_group": "Pnma", "share_of_atoms": 0.156, "formation_energy_eV_per_atom": -2.848, "structure_is_from": "the Materials Project"}], "energy_above_that_mixture_meV_per_atom": 33}, "structure": {"cell": {"a": 5.964, "b": 10.174, "c": 22.879}, "sites": [["La", "4c", 0, 0.359, 0.25], ["Fe", "4a", 0, 0, 0], ["Fe", "4c", 0, 0.0035, 0.25], ["Fe", "8f", 0, 0.1715, 0.1097], ["Fe", "8f", 0, 0.3284, 0.6897], ["Fe", "8f", 0, 0.3338, 0.527], ["Fe", "16h", 0.2485, 0.419, 0.1087], ["O", "4c", 0, 0.8198, 0.25], ["O", "8f", 0, 0.0027, 0.1546], ["O", "8f", 0, 0.154, 0.5553], ["O", "8f", 0, 0.3364, 0.0582], ["O", "8f", 0, 0.4975, 0.1531], ["O", "8g", 0.2159, 0.5802, 0.25], ["O", "16h", 0.2298, 0.0804, 0.0541], ["O", "16h", 0.2357, 0.258, 0.1563]], "relaxed_in": "r²SCAN+U (U = 2.5 eV on Fe)", "before_relaxation": {"source": "a calculated one from the Materials Project", "space_group": "Cmcm", "cell": {"a": 6.072, "b": 10.324, "c": 23.119}, "sites": [["La", "4c", 0, 0.3624, 0.25], ["Fe", "4a", 0, 0, 0], ["Fe", "4c", 0, 0.0014, 0.25], ["Fe", "8f", 0, 0.17, 0.1103], ["Fe", "8f", 0, 0.3298, 0.6897], ["Fe", "8f", 0, 0.3354, 0.5279], ["Fe", "16h", 0.2492, 0.4178, 0.1089], ["O", "4c", 0, 0.8159, 0.25], ["O", "8f", 0, 0.0013, 0.1549], ["O", "8f", 0, 0.1538, 0.5558], ["O", "8f", 0, 0.3354, 0.0587], ["O", "8f", 0, 0.4954, 0.1528], ["O", "8g", 0.2122, 0.5744, 0.25], ["O", "16h", 0.2272, 0.079, 0.0548], ["O", "16h", 0.2328, 0.2578, 0.1571]]}}, "notes_on_the_results": {"notes": ["Through its 12 O, La shares faces with 6 Fe, edges with 9 Fe, and corners with 6 La. Through its 4 to 6 O, each Fe shares faces with 0 to 3 La and 0 to 1 Fe, edges with 0 to 3 La and 0 to 6 Fe, and corners with 6 to 12 Fe (Fe–O–Fe 120 to 138°).", "Another structure of this formula, one from the Materials Project in space group P1, lies 2 meV per atom below the crystal, which counts as a tie, and has nearly the same volume.", "Occupations of the d shells' natural orbitals, out of 1 for each spin, with U = 2.5 eV on Fe: Fe1, majority 1.00 × 3, 0.99 × 2 and minority 0.28 × 2, 0.09, 0.08 × 2; Fe2, majority 1.00 × 2, 0.99 × 2, 0.98 and minority 0.23, 0.22, 0.21, 0.13, 0.11; Fe3, majority 1.00 × 3, 0.99 × 2 and minority 0.28, 0.27, 0.10, 0.08 × 2; Fe4, majority 0.99 × 3, 0.98 × 2 and minority 0.27, 0.26, 0.11, 0.10 × 2. Other sites are left out.", "The electrons with a U may settle in several states, and this is the lowest that a search found in this cell.", "Its Fermi level lies about 0.1 eV above a gap of about 1.5 eV, with 2 electrons between them for every 64 atoms.", "The crystal comes out as a metal with its U, which suits insulators: a U favours moments, and an order of charges or orbitals that would open a gap can be missed."]}, "run_times": {"relaxation_and_ground_state": ["The learned potential PET-OMat, first guess at the structure, which DFT may not use (64 atoms): 16 s on 4 vCPUs (AMD EPYC).", "r²SCAN+U single point, 31 runs: from 20 s (64 atoms, 12 k-points, spin-polarised, light settings) to 13 min (64 atoms, 32 k-points, spin-polarised, light settings) on 16 vCPUs, summing to 96 min.", "r²SCAN+U search for the lowest filling of the orbitals, 2 runs (64 atoms, 9 k-points, spin-polarised, light settings): 67 s to 17 min each on 16 vCPUs.", "r²SCAN+U relaxation, 5 runs (64 atoms, spin-polarised): from 3.2 min (60 k-points, 6 steps) to 44 min (32 k-points, 11 steps) on 16 vCPUs, summing to 75 min.", "r²SCAN+U single point, with its SCF unconverged, 30 runs (spin-polarised): from 4.3 min (64 atoms, 16 k-points) to 63 min (128 atoms, 16 k-points, light settings) on 16 vCPUs, summing to 8.8 h.", "r²SCAN+U single point, 33 runs (spin-polarised): from 76 s (64 atoms, 32 k-points, light settings) to 25 min (64 atoms, 16 k-points) on 16 vCPUs, summing to 4.2 h.", "r²SCAN+U single point, 32 runs (spin-polarised): from 3.3 min to 74 min (both of those: 64 atoms, 32 k-points, light settings) on 32 vCPUs, summing to 13 h.", "r²SCAN+U relaxation (64 atoms, 60 k-points, spin-polarised, 8 steps): 24 min on 16 vCPUs (AMD EPYC).", "r²SCAN+U relaxation (64 atoms, 168 k-points, spin-polarised, 2 steps): 23 min on 32 vCPUs (Intel Xeon).", "r²SCAN+U single point with band energies, 4 runs (64 atoms, 168 k-points, spin-polarised): from 19 min (bands at 5 k-points) to 37 min (bands at 106 k-points) on 16 vCPUs, summing to 1.7 h.", "Together these used 728 vCPU-hours."]}}